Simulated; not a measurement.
{"reaction": "AlH3(NEtMe2) → AlH2(NEtMe2) + H", "what": "Loss of H from (ethyldimethylamine)trihydridoaluminium (DMEAA) as a radical, in the gas", "ligands": {"NEtMe2": "ethyldimethylamine"}, "about": "Each species is calculated as one uncharged molecule in vacuum, in its lowest form found, whatever its form in a real solid, liquid or vapour. Molecules are chosen to fill series, and some have never been made.", "method": {"program": "Our DFT code, in Gaussian basis sets, with all electrons and scalar relativity (X2C).", "structures": "Shapes, conformers and spins were searched with the learned potential OrbMol-v2. The lowest few of each spin were then relaxed in PBE0-D3(BJ), which also gave the harmonic vibrations. That used x2c-TZVPPall on C and H, and the energies' basis on other atoms.", "energies": "Single points on those structures, each with a search for lower electronic states, in x2c-TZVPPall (quadruple zeta from K on) with added diffuse functions, and with no counterpoise correction. Open shells are unrestricted, and so is a singlet where that lowers it. Each species has the spin that is lowest in ωB97M-V, which is the main method. ωB97M(2) is a double hybrid.", "CCSD(T)": "On restricted Hartree–Fock orbitals, in x2c-TZVPPall, plus MP2's change on going to x2c-QZVPPall with added diffuse functions. Hf to Hg instead have cc-pwCVTZ-PP and cc-pwCVQZ-PP, with core potentials. The valence is correlated, with any shells just under it, and the rest is frozen. It isn't extrapolated to a complete basis.", "ωB97M-V in PySCF": "A repeat in a second code, PySCF, on the same structures, in def2-TZVPPD, which has core potentials beyond Kr and otherwise no relativity.", "thermal_terms": "An ideal gas at 1 bar, of rigid rotors with PBE0-D3(BJ)'s unscaled harmonic vibrations. The entropy of modes under about 100 cm⁻¹ is damped by Grimme's formula. Only one conformer counts, so entropies and free energies of floppy molecules are rough. All the methods share these terms, and the spin–orbit shift.", "charges_and_bond_orders": "Intrinsic charges and spin populations come from our DFT code's own form of intrinsic atomic orbitals, and bond orders are Wiberg–Mayer indices in similar orbitals.", "spin_orbit_coupling": "Only degenerate radicals' first-order lowering is counted, from their PBE0 orbitals, or for a free atom from our DFT code's built-in PBE atom."}, "check_against_measurements": "This reaction counts as unchecked, as the check had too few cases like it. On 36 measured main-group bond enthalpies (nearly all to H, halogens or alkyls, and none of them to Ga or In), ωB97M-V is off by a mean of 10 kJ/mol (3.1%), and passes the marks that were set beforehand.", "check_of_the_search": "Of 139 random reactions that were searched again, with 2.5 times the effort and other random starts, 0 of 263 species and 2 of 32 saddles came out over 4 kJ/mol lower. The largest fall in a barrier was 41 kJ/mol (13%). The reaction enthalpies moved by a mean of 0.1 kJ/mol (0.04%). That leaves out 1 whose repeat hadn't ended.", "products_less_reactants": {"enthalpy_at_298_K_kJ_per_mol": {"ωB97M-V": 380.0, "PBE0-D3(BJ)": 347.9, "r²SCAN-D4": 351.0, "ωB97M(2)": 372.6, "CCSD(T)": 369.5, "ωB97M-V in PySCF": 379.9}, "agreement": "The 6 values agree on its sign. They span 32 kJ/mol, or 8% of ωB97M-V's.", "its_parts_kJ_per_mol": {"ωB97M-V electronic energy": 395.5, "spin–orbit shift": 0.0, "PBE0-D3(BJ) zero-point energy": -21.0, "heating to 298 K": 5.5}, "PBE0-D3(BJ)_entropy_at_298_K_J_per_mol_K": 117, "ωB97M-V_Gibbs_energy_at_1_bar_kJ_per_mol": {"298 K": 345, "500 K": 321, "700 K": 295}, "D3(BJ)_dispersion's_part_of_PBE0's_value_kJ_per_mol": 2.6}, "the_broken_bond_in_PBE0-D3(BJ)": {"ligand": "H", "distances_Å": {"Al–H": 1.605}, "bond_order": 0.91, "relaxed_force_constant_N_per_m": 190, "ligand's_intrinsic_charge_e": -0.26, "ligand's_Bader_charge_e": -0.76, "electronic_energy_to_part_the_unrelaxed_fragments_kJ_per_mol": 364, "their_relaxation_afterwards_kJ_per_mol": {"the rest": -2, "the ligand": 0}}, "ceilings_on_the_rate": {"method": "A rough ceiling, as no path was searched: the equilibrium constant, times the rate at which the two products would rejoin if every collision of hard spheres 5 Å across did so, and at most kT/h. A barrier to rejoining, a change of spin or the need to line up makes the real rate lower, perhaps by powers of ten. It's the forward rate alone, in the high-pressure limit, so a small molecule at a reactor's pressure can be far slower, and a surface far faster. The rates aren't checked against measurements, and an error of 10 kJ/mol changes one 8-fold at 300 °C. The methods share their entropies, whose error can be tenfold too, and isn't in the spread.", "200 °C": {"log10_of_the_rate_per_s": {"ωB97M-V": -25.2, "PBE0-D3(BJ)": -21.6, "r²SCAN-D4": -22.0, "ωB97M(2)": -24.4, "CCSD(T)": -24.0}, "spread_across_methods_in_powers_of_ten": 3.5, "in_ωB97M-V": {"set_by": "the products' parting", "ΔH_kJ_per_mol": 382, "log10_of_the_prefactor_of_exp(−ΔH/RT)_per_s": 17.0}}, "300 °C": {"log10_of_the_rate_per_s": {"ωB97M-V": -17.8, "PBE0-D3(BJ)": -14.9, "r²SCAN-D4": -15.2, "ωB97M(2)": -17.2, "CCSD(T)": -16.9}, "spread_across_methods_in_powers_of_ten": 2.9, "in_ωB97M-V": {"set_by": "the products' parting", "ΔH_kJ_per_mol": 383, "log10_of_the_prefactor_of_exp(−ΔH/RT)_per_s": 17.0}}, "400 °C": {"log10_of_the_rate_per_s": {"ωB97M-V": -12.7, "PBE0-D3(BJ)": -10.2, "r²SCAN-D4": -10.4, "ωB97M(2)": -12.1, "CCSD(T)": -11.9}, "spread_across_methods_in_powers_of_ten": 2.5, "in_ωB97M-V": {"set_by": "the products' parting", "ΔH_kJ_per_mol": 383, "log10_of_the_prefactor_of_exp(−ΔH/RT)_per_s": 17.1}}}, "species": [{"species": "AlH3(NEtMe2)", "name": "(ethyldimethylamine)trihydridoaluminium (DMEAA)", "formula": "C4H14AlN", "spin": "singlet", "starts_relaxed": {"by the learned potential": 40, "by DFT, until clearly higher": 2}, "in_PBE0-D3(BJ)": {"bonds_to_the_centre": [{"ligand": "H", "count": 3, "distances_Å": {"Al–H": 1.605}, "bond_order": 0.91, "relaxed_force_constant_N_per_m": 190, "ligand's_intrinsic_charge_e": -0.26}, {"ligand": "NEtMe2", "count": 1, "distances_Å": {"Al–N": 2.06}, "bond_order": 0.42, "relaxed_force_constant_N_per_m": 115, "ligand's_intrinsic_charge_e": 0.28}], "angles_degrees": {"H–Al–H": [116, 117], "H–Al–N": [99, 104]}, "centre's_charge_e": {"intrinsic": 0.5, "Bader": 2.27}, "dipole_moment_D": 5.17, "highest_filled_level_eV": -7.27, "orbital_gap_eV": 6.86, "zero_point_energy_kJ_per_mol": 452.9, "entropy_at_298_K_J_per_mol_K": 386, "strongest_harmonic_infrared_bands_[cm⁻¹,km/mol]": [[757, 619], [784, 239], [1824, 592], [1847, 70], [3032, 73]], "atoms_Å": "Al 0.000 0.000 0.000; H -0.655 -0.649 -1.313; H -0.243 1.567 0.247; H 0.055 -0.947 1.291; C 2.912 0.408 1.680; C 2.808 0.899 0.254; N 1.960 0.068 -0.630; C 2.474 -1.302 -0.742; C 1.944 0.688 -1.962; H 3.477 1.139 2.261; H 3.436 -0.545 1.754; H 1.928 0.295 2.135; H 2.369 1.899 0.241; H 3.805 0.967 -0.201; H 2.430 -1.796 0.226; H 1.845 -1.856 -1.438; H 3.506 -1.299 -1.109; H 1.319 0.096 -2.629; H 2.960 0.752 -2.366; H 1.523 1.690 -1.886"}}, {"species": "AlH2(NEtMe2)", "name": "(ethyldimethylamine)dihydridoaluminium", "formula": "C4H13AlN", "spin": "doublet", "⟨S²⟩_in_ωB97M-V": 0.751, "starts_relaxed": {"by the learned potential": 48, "by DFT, until clearly higher": 3}, "in_PBE0-D3(BJ)": {"bonds_to_the_centre": [{"ligand": "H", "count": 2, "distances_Å": {"Al–H": 1.611}, "bond_order": 0.91, "relaxed_force_constant_N_per_m": 182, "ligand's_intrinsic_charge_e": -0.25}, {"ligand": "NEtMe2", "count": 1, "distances_Å": {"Al–N": 2.082}, "bond_order": 0.42, "relaxed_force_constant_N_per_m": 103, "ligand's_intrinsic_charge_e": 0.27}], "angles_degrees": {"H–Al–H": [118], "H–Al–N": [97]}, "centre's_charge_e": {"intrinsic": 0.23, "Bader": 1.55}, "centre's_intrinsic_spin_population": 0.93, "dipole_moment_D": 5.17, "highest_filled_level_eV": -4.13, "orbital_gap_eV": 3.21, "zero_point_energy_kJ_per_mol": 432.0, "entropy_at_298_K_J_per_mol_K": 388, "strongest_harmonic_infrared_bands_[cm⁻¹,km/mol]": [[628, 195], [719, 178], [1778, 160], [1794, 353], [3017, 80]], "atoms_Å": "Al 0.000 0.000 0.000; H 0.772 -1.403 -0.177; H 0.381 0.904 1.280; C -0.668 2.807 -1.794; C 0.757 2.505 -1.393; N 1.105 1.067 -1.405; C 0.920 0.473 -2.733; C 2.513 0.929 -1.008; H -1.374 2.219 -1.202; H -0.872 3.863 -1.617; H -0.856 2.607 -2.850; H 1.461 3.031 -2.051; H 0.936 2.849 -0.373; H 1.516 1.007 -3.482; H 1.235 -0.569 -2.697; H -0.131 0.504 -3.013; H 2.779 -0.126 -0.986; H 3.162 1.460 -1.715; H 2.647 1.345 -0.011"}}, {"species": "H", "name": "hydrogen atom", "formula": "H", "smiles": "[H]", "spin": "doublet", "⟨S²⟩_in_ωB97M-V": 0.75}], "run_times": ["search over shapes, conformers and spins, with the learned potential OrbMol-v2, 2 runs (19 to 20 atoms): 81 to 130 s each on 4 vCPUs (AMD EPYC, Intel Xeon).", "PBE0-D3(BJ) relaxations and vibrations, in our DFT code, 2 runs (19 to 20 atoms): 147 to 235 s each on 8 vCPUs (AMD EPYC).", "single points in four functionals, with PBE0's charges and bond orders, in our DFT code, 2 runs (19 to 20 atoms): 57 to 98 s each on 8 vCPUs (AMD EPYC).", "PBE0-D3(BJ) relaxations and vibrations, in our DFT code (1 atoms): 4 s on 4 vCPUs (Intel Xeon).", "single points in four functionals, with PBE0's charges and bond orders, in our DFT code (1 atoms): 7 s on 4 vCPUs (Intel Xeon).", "CCSD(T) in a triple-zeta basis, and MP2 in a quadruple-zeta one, in our DFT code, 2 runs (19 to 20 atoms): 184 to 605 s each on 16 vCPUs (AMD EPYC).", "CCSD(T) in a triple-zeta basis, and MP2 in a quadruple-zeta one, in our DFT code (1 atoms): 2 s on 4 vCPUs (AMD EPYC).", "PBE0-D3(BJ) single points of the two unrelaxed fragments, in our DFT code (19 atoms): 6 s on 4 vCPUs (AMD EPYC)."]}